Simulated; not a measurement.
{"formula": "Ag3AuSe3", "space_group": "P-1", "property": "relaxed structure and formation energy", "method": {"name": "r²SCAN", "program": "dft", "known_error": "On compounds other than oxides and halides in our tests, it missed measured formation enthalpies by 0.06 eV per atom and volumes by 1.6% on average. Its competing phases and elements may have used any of our builds. Put on one zero, their energies agreed within 0.13 meV per atom in nine of ten, but about one magnetic run in fifty ended in another state."}, "notes": ["The values with spin–orbit coupling rest on a further run, with no atom moved. All the others leave it out.", "The hull is built from a list of measured and predicted phases of these elements, in the same method. Most of those were relaxed by a learned potential and then loosely by DFT, which in a few left the potential's cell as it was.", "In our tests the cohesive energies of 22 transition metals missed by 0.4 eV per atom on average, and a compound carries its elements' errors in proportion.", "The states at the Fermi level are averaged over about 0.1 eV.", "A label such as Ag1 counts that element's sites, in the structure's order.", "The formation energy is relative to fcc Ag, fcc Au and trigonal Se.", "Our list of phases has no other structure of this formula, so none was compared."], "values": {"formation_energy_eV_per_atom": -0.041, "energy_above_hull_meV_per_atom": 93, "cohesive_energy_eV_per_atom": 2.84, "band_gap_eV": 0.0, "states_at_fermi_level_per_eV_per_atom": 0.44, "unenhanced_sommerfeld_coefficient_mJ_per_K2_per_mol_of_atoms": 1.03, "density_g_per_cm3": 7.91, "volume_Å3_per_atom": 22.71, "magnetic_order": "none", "formation_energy_with_spin_orbit_eV_per_atom": -0.038, "band_gap_with_spin_orbit_eV": 0.0, "states_at_fermi_level_with_spin_orbit_per_eV_per_atom": 0.44, "dimensions_of_bonding": 3, "is_polar": false, "nearest_neighbours_Å": {"Au–Se": 2.44, "Ag–Se": 2.55}, "neighbours": {"Ag1": "5 Se (4 at 2.55 to 2.59 and 1 at 3.26 Å) [distorted AgSe₅ square pyramid]", "Ag2": "5 Se at 2.63 to 3.32 Å, 3 Ag (1 at 2.85, 1 at 3.01 and 1 at 3.34 Å) and 1 Au at 3.00 Å", "Ag3": "4 Se at 2.66 to 2.94 Å, 4 Ag at 2.85 to 3.34 Å and 2 Au at 2.85 and 3.45 Å", "Au": "3 Se (1 at 2.44, 1 at 2.47 and 1 at 2.83 Å, the nearest two 171° apart) and 3 Ag (1 at 2.85, 1 at 3.00 and 1 at 3.45 Å)", "Se1": "5 Ag at 2.57 to 2.86 Å", "Se2": "1 Au at 2.44 Å and 4 Ag (2 at 2.55 to 2.56 and 2 at 3.24 to 3.26 Å)", "Se3": "2 Au at 2.47 and 2.83 Å and 4 Ag at 2.66 to 2.94 Å"}, "shortest_distances_of_other_pairs_Å": {"Au–Au": 3.89}, "lowest_mixture_of_other_formulas": [{"formula": "AgAuSe2", "space_group": "C2/m", "share_of_atoms": 0.571, "formation_energy_eV_per_atom": -0.136, "structure_is_from": "Alexandria"}, {"formula": "Ag2Se", "space_group": "P2_12_12_1", "share_of_atoms": 0.429, "formation_energy_eV_per_atom": -0.132, "structure_is_from": "the Materials Project"}], "energy_above_that_mixture_meV_per_atom": 93}, "structure": {"cell": {"a": 4.626, "b": 7.144, "c": 10.171, "alpha": 85.44, "beta": 78.77, "gamma": 74.7}, "sites": [["Ag", "2i", 0.2246, 0.2262, 0.4895], ["Ag", "2i", 0.2262, 0.4992, 0.7737], ["Ag", "2i", 0.2582, 0.6448, 0.0729], ["Au", "2i", 0.3032, 0.0755, 0.8447], ["Se", "2i", 0.2085, 0.5458, 0.3527], ["Se", "2i", 0.2519, 0.9258, 0.6458], ["Se", "2i", 0.2638, 0.2351, 0.0568]], "relaxed_in": "r²SCAN", "before_relaxation": {"source": "a calculated one from the Alexandria database", "space_group": "P-1", "cell": {"a": 4.724, "b": 7.156, "c": 10.286, "alpha": 83.99, "beta": 78.01, "gamma": 74.69}, "sites": [["Ag", "2i", 0.2158, 0.2231, 0.4898], ["Ag", "2i", 0.236, 0.507, 0.7726], ["Ag", "2i", 0.2473, 0.6409, 0.0682], ["Au", "2i", 0.305, 0.072, 0.8439], ["Se", "2i", 0.1939, 0.546, 0.3473], ["Se", "2i", 0.2606, 0.9158, 0.6485], ["Se", "2i", 0.2714, 0.2323, 0.0534]]}}, "notes_on_the_results": {"notes": ["DFT reaches this structure both by itself and after a learned potential has taken the relaxation's first steps. No distortion of lower symmetry was looked for, except any that an order of spins or orbitals brings, so the crystal may be unstable against one.", "Through its 5 Se, Ag1 shares edges with 5 Ag, and corners with 7 Ag (Ag–Se–Ag 87 to 164°) and 3 Au. Through its 5 Se, Ag2 shares a face with 1 Ag, edges with 5 Ag, and corners with 6 Ag (Ag–Se–Ag 87 to 164°) and 5 Au. Through its 4 Se, Ag3 shares a face with 1 Ag, edges with 4 Ag, and corners with 5 Ag (Ag–Se–Ag 113 to 134°) and 6 Au. Through its 3 Se, Au shares an edge with 1 Au, and corners with 14 Ag.", "No lower state came from starting with parallel spins."]}, "run_times": {"relaxation_and_ground_state": ["The learned potential PET-MAD, first guess at the structure, which DFT may not use (14 atoms): 16 s on 4 vCPUs (AMD EPYC).", "r²SCAN single point, 2 runs (14 atoms, 30 k-points, spin-polarised): 47 to 69 s each on 4 vCPUs (Intel Xeon).", "r²SCAN single point, 4 runs (14 atoms): from 21 s (112 k-points, light settings) to 63 s (336 k-points) on 16 vCPUs (Intel Xeon), summing to 2.5 min.", "r²SCAN relaxation, 2 runs (14 atoms): 22 s (48 k-points, 6 steps) and 69 s (140 k-points, 8 steps) on 16 vCPUs (Intel Xeon).", "r²SCAN single point with band energies (14 atoms, 162 k-points, bands at 373 k-points): 72 s on 16 vCPUs (Intel Xeon).", "r²SCAN single point with density of states (14 atoms, 72 k-points, 576-point k-mesh for the density of states): 33 s on 16 vCPUs (Intel Xeon).", "r²SCAN+SOC single point with density of states (14 atoms, 72 k-points, 576-point k-mesh for the density of states): 2.8 min on 16 vCPUs (Intel Xeon).", "Together these used 2.4 vCPU-hours."]}}